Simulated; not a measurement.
{"formula": "MnTi2S6", "space_group": "P-3m1", "property": "infrared spectrum", "method": {"name": "r²SCAN+U+rVV10 (U = 1.7 eV on Mn and 1.4 eV on Ti), from the harmonic vibrations at Γ and the Born charges, with those charges from Berry phases, and with the electronic permittivity in HSE06", "program": "dft", "known_error": "In our tests of r²SCAN on 200 measured infrared and Raman lines of 41 crystals, half of the frequencies were within 1.6% and nine in ten within 7%, soft ones worst, but no intensity was compared with a measurement; none of those tests was on a magnet or was in r²SCAN+U+rVV10."}, "notes": ["By symmetry, the optical modes are 4A1g + 4Eg, seen in Raman spectra alone; and 4A2u + 4Eu, seen in infrared spectra alone.", "Only a few kinds of bond are examined in naming a mode's motion, so it may also stretch others.", "The lines are at their harmonic, transverse frequencies. Stability away from Γ wasn't calculated. Intensities are areas, averaged over directions and for a mole of the formula as it's written. A relative one has the largest as 100, and is null where symmetry forbids the line. Brackets give the direction of the field that is absorbed. Only the main shares of the kinetic energy are given.", "The remaining notes are on the crystal's structure and ground state.", "r²SCAN+rVV10 can choose the wrong magnetic order, or give one to a crystal that really has none."], "caution": "The crystal's structure or ground state is in some doubt; see the notes after the results.", "structure": {"cell": {"a": 3.395, "c": 17.052}, "sites": [["Mn", "1a", 0, 0, 0], ["Ti", "2c", 0, 0, 0.3312], ["S", "2d", "1/3", "2/3", 0.0756], ["S", "2d", "1/3", "2/3", 0.414], ["S", "2d", "1/3", "2/3", 0.7516]], "relaxed_in": "r²SCAN+rVV10", "starting_structure": "a calculated one, made by putting other elements into a structure from the Materials Project or the Crystallography Open Database and relaxing it with the learned potential PET-OMat"}, "values": {"infrared_active_lines": 8, "strongest_line_cm-1": 166, "its_intensity_km_per_mol": 8165, "total_intensity_km_per_mol": 9457, "highest_polar_longitudinal_frequency_cm-1": 408, "lines": [{"frequency_cm-1": 29, "symmetry": "Eu (⊥ c)", "relative_intensity": 0, "raman_active": false, "kinetic_energy": "S 53%, Mn 31%, Ti 16%"}, {"frequency_cm-1": 31, "symmetry": "Eg", "relative_intensity": null, "raman_active": true, "kinetic_energy": "S 54%, Ti 46%"}, {"frequency_cm-1": 53, "symmetry": "A2u (∥ c)", "relative_intensity": 0, "raman_active": false, "kinetic_energy": "S 54%, Mn 31%, Ti 15%"}, {"frequency_cm-1": 56, "symmetry": "A1g", "relative_intensity": null, "raman_active": true, "kinetic_energy": "S 56%, Ti 44%"}, {"frequency_cm-1": 166, "symmetry": "Eu (⊥ c)", "relative_intensity": 100, "raman_active": false, "kinetic_energy": "Ti 56%, S 44%", "motion": "stretches Ti–S"}, {"frequency_cm-1": 170, "symmetry": "Eg", "relative_intensity": null, "raman_active": true, "kinetic_energy": "Ti 54%, S 46%", "motion": "stretches Ti–S"}, {"frequency_cm-1": 249, "symmetry": "Eu (⊥ c)", "relative_intensity": 0, "raman_active": false, "kinetic_energy": "S 100%"}, {"frequency_cm-1": 250, "symmetry": "Eg", "relative_intensity": null, "raman_active": true, "kinetic_energy": "S 100%"}, {"frequency_cm-1": 252, "symmetry": "Eg", "relative_intensity": null, "raman_active": true, "kinetic_energy": "S 100%"}, {"frequency_cm-1": 304, "symmetry": "A1g", "relative_intensity": null, "raman_active": true, "kinetic_energy": "S 100%", "motion": "stretches Mn–S"}, {"frequency_cm-1": 311, "symmetry": "Eu (⊥ c)", "relative_intensity": 13, "raman_active": false, "kinetic_energy": "Mn 53%, S 47%", "motion": "stretches Mn–S"}, {"frequency_cm-1": 334, "symmetry": "A2u (∥ c)", "relative_intensity": 0, "raman_active": false, "kinetic_energy": "S 100%", "motion": "stretches Ti–S"}, {"frequency_cm-1": 339, "symmetry": "A1g", "relative_intensity": null, "raman_active": true, "kinetic_energy": "S 100%"}, {"frequency_cm-1": 382, "symmetry": "A2u (∥ c)", "relative_intensity": 0, "raman_active": false, "kinetic_energy": "Mn 50%, S 47%", "motion": "stretches Mn–S"}, {"frequency_cm-1": 394, "symmetry": "A2u (∥ c)", "relative_intensity": 3, "raman_active": false, "kinetic_energy": "Ti 54%, S 44%", "motion": "stretches Ti–S"}, {"frequency_cm-1": 409, "symmetry": "A1g", "relative_intensity": null, "raman_active": true, "kinetic_energy": "Ti 56%, S 44%", "motion": "stretches Ti–S"}]}, "ground_state": {"method": "r²SCAN+rVV10", "program": "dft", "energy_above_hull_meV_per_atom": 1, "magnetic_order": "ferromagnetic", "kind_of_order_is_decided_in_this_method": false}, "notes_on_the_results": {"notes": ["In r²SCAN+rVV10 the gap is under 0.3 eV, so the crystal was relaxed again in r²SCAN+U+rVV10, with a U of 1.7 eV on Mn and 1.4 eV on Ti. These results are for that crystal, and the structure that is given is the one from which it began. The new cell is 2.3% larger, and its gap on the k-mesh is 0.32 eV. In our tests HSE06's electronic permittivity was 5% below the measured one in MnO, and 7 to 25% below PBEsol+U's in four oxides.", "The Born charges, as means over directions and each element's atoms, are 2.87 for Mn, 5.64 for Ti and −2.36 for S. A line's dipole needn't follow from the mean Born charges, since their principal values run from 0.32 to 4.15 for Mn, from 1.89 to 7.51 for Ti and from −3.81 to −0.11 for S.", "The remaining notes are on the crystal's structure and ground state.", "The magnetic order is undecided, since the lowest states are too close to rank with confidence.", "Calculated moments can open a gap as narrow as this crystal's in one that is really a metal, as r²SCAN's do in TaSe₂, though a real gap may also be wider."]}, "run_times": {"this_property": ["r²SCAN+U+rVV10 single point, 13 runs (9 atoms, spin-polarised): from 9 s (36 k-points, light settings) to 21 s (98 k-points) on 4 vCPUs (AMD EPYC), summing to 3.1 min.", "r²SCAN+U+rVV10 search for the lowest filling of the orbitals, 2 runs (9 atoms, 25 k-points, spin-polarised, light settings): 9 to 10 s each on 4 vCPUs (AMD EPYC).", "r²SCAN+U+rVV10 relaxation, 2 runs (9 atoms, spin-polarised): 10 s (288 k-points, 2 steps) and 15 s (144 k-points, 7 steps) on 16 vCPUs (AMD EPYC).", "r²SCAN+U+rVV10 single point with band energies, 2 runs (9 atoms, 288 k-points, spin-polarised): 10 s (bands at 38 k-points) and 16 s (bands at 102 k-points) on 16 vCPUs (AMD EPYC).", "r²SCAN+U+rVV10 finite-difference Γ-point phonons with their ground state (9 atoms, 288 k-points, spin-polarised): 90 s on 16 vCPUs (AMD EPYC).", "r²SCAN+U+rVV10 single point with Berry-phase polarisation, 10 runs (9 atoms, 363 k-points, spin-polarised): 10 to 24 s each on 16 vCPUs (AMD EPYC), summing to 3.2 min.", "HSE06 single point (9 atoms, 98 k-points, spin-polarised): 91 s on 16 vCPUs (AMD EPYC).", "HSE06 DFPT permittivity and Born charges with their ground state (9 atoms, 98 k-points, 1,024-point k-mesh for the field's response in a reduced basis, 4,056-point k-mesh for the sum of the electric susceptibility, 16-point k-mesh for the exact exchange in that response, spin-polarised): 29 min on 32 vCPUs (AMD EPYC).", "Together these used 18 vCPU-hours."]}}